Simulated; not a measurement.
{"formula": "ScCo6Ga5", "space_group": "Cmmm", "property": "relaxed structure and formation energy", "method": {"name": "r²SCAN", "program": "dft", "known_error": "On magnetic metals in our tests, it missed measured formation enthalpies by 0.08 eV per atom and volumes by 2% on average. Its competing phases and elements may have used any of our builds. Put on one zero, their energies agreed within 0.13 meV per atom in nine of ten, but about one magnetic run in fifty ended in another state."}, "notes": ["A learned potential took the relaxation's first steps, and DFT finished it. No distortion of lower symmetry was looked for, except any that an order of spins or orbitals brings, so the crystal may be unstable against one.", "The hull is built from a list of measured and predicted phases of these elements, in the same method. Most of those were relaxed by a learned potential and then loosely by DFT, which in a few left the potential's cell as it was.", "In our tests the cohesive energies of 22 transition metals missed by 0.4 eV per atom on average, and a compound carries its elements' errors in proportion.", "The states at the Fermi level are averaged over about 0.1 eV.", "A label such as Co1 counts that element's sites, in the structure's order.", "The formation energy is relative to hcp Sc (ferromagnetic in r²SCAN, unlike the real metal; the moments lower that metal by about 40 meV per Sc atom), ferromagnetic fcc Co (lower in r²SCAN than its usual form) and α-Ga.", "Our list of phases has no other structure of this formula, so none was compared.", "r²SCAN puts the magnetic metals Cr, Fe and Co too low in energy beside many of their compounds, so one that has been made can seem unstable, most of all where that element is among its competing phases. In our tests, the formation energies of CoSb, Co₂P, Zr₂Co, HfCo₂, FeGe, FeSi and Cr₃Si lay about 0.1 to 0.2 eV per atom above measured ones, but those of Pt's alloys with Cr or Fe (CrPt₃, FePt, FePt₃ and Fe₃Pt) lay about as far below.", "r²SCAN can give a metal moments that are too large, or that the real one lacks, and can choose the wrong order."], "structure": {"cell": {"a": 4.134, "b": 12.415, "c": 5.695}, "sites": [["Sc", "2a", 0, 0, 0], ["Co", "4l", 0, 0.5, 0.2654], ["Co", "8n", 0, 0.1717, 0.2566], ["Ga", "2d", 0, 0, 0.5], ["Ga", "4i", 0, 0.3363, 0], ["Ga", "4j", 0, 0.3348, 0.5]], "relaxed_in": "r²SCAN", "before_relaxation": {"source": "a calculated one from the Alexandria database", "space_group": "Cmmm", "cell": {"a": 4.109, "b": 12.353, "c": 5.869}, "sites": [["Sc", "2a", 0, 0, 0], ["Co", "4l", 0, 0.5, 0.2652], ["Co", "8n", 0, 0.172, 0.2553], ["Ga", "2d", 0, 0, 0.5], ["Ga", "4i", 0, 0.3363, 0], ["Ga", "4j", 0, 0.3347, 0.5]]}}, "values": {"formation_energy_eV_per_atom": -0.246, "energy_above_hull_meV_per_atom": 39, "cohesive_energy_eV_per_atom": 4.13, "band_gap_eV": 0.0, "states_at_fermi_level_per_eV_per_atom": 0.3, "unenhanced_sommerfeld_coefficient_mJ_per_K2_per_mol_of_atoms": 0.7, "density_g_per_cm3": 8.49, "volume_Å3_per_atom": 12.18, "magnetic_order": "antiferromagnetic", "kind_of_order_is_decided_in_this_method": true, "net_moment_μB_per_formula_unit": 0.0, "dimensions_of_bonding": 3, "is_polar": false, "nearest_neighbours_Å": {"Co–Ga": 2.45, "Sc–Co": 2.56}, "neighbours": {"Sc": "8 Co (4 at 2.56 and 4 at 2.58 Å) and 6 Ga (2 at 2.85 and 4 at 2.90 Å)", "Co1": "6 Ga (2 at 2.45, 2 at 2.46 and 2 at 2.53 Å), 2 Sc at 2.56 Å and 1 Co at 2.67 Å", "Co2": "7 Ga at 2.45 to 2.54 Å, 1 Sc at 2.58 Å and 6 Co at 2.77 to 2.97 Å", "Ga1": "8 Co (4 at 2.46 and 4 at 2.54 Å), 2 Sc at 2.85 Å and 4 Ga at 2.91 Å", "Ga2": "8 Co (2 at 2.51 and 6 at 2.53 Å), 2 Ga at 2.85 Å and 2 Sc at 2.90 Å", "Ga3": "8 Co (4 at 2.45 and 4 at 2.49 Å) and 6 Ga (2 at 2.85, 2 at 2.91 and 2 at 2.95 Å)"}, "lowest_mixture_of_other_formulas": [{"formula": "ScCo6Ga6", "space_group": "Immm", "share_of_atoms": 0.833, "formation_energy_eV_per_atom": -0.296, "structure_is_by_analogy": true}, {"formula": "Co", "share_of_atoms": 0.109}, {"formula": "Sc3CoGa5", "space_group": "P-62m", "share_of_atoms": 0.058, "formation_energy_eV_per_atom": -0.651, "structure_is_by_analogy": true}], "energy_above_that_mixture_meV_per_atom": 39}, "notes_on_the_results": {"notes": ["The relaxed crystal is itself among the listed phases, one from Alexandria."]}, "run_times": {"relaxation_and_ground_state": ["The learned potential PET-OMat, first guess at the structure, which DFT may not use (12 atoms): 7 s on 4 vCPUs (AMD EPYC).", "r²SCAN single point, 2 runs (12 atoms): 17 s (72 k-points, spin-polarised) and 18 s (320 k-points, light settings) on 4 vCPUs (AMD EPYC).", "r²SCAN single point, 37 runs (spin-polarised): from 9 s (12 atoms, 320 k-points, light settings) to 55 s (24 atoms, 192 k-points, light settings) on 16 vCPUs (AMD EPYC), summing to 17 min.", "r²SCAN relaxation, 3 runs (spin-polarised): from 25 s (12 atoms, 270 k-points, 6 steps) to 75 s (24 atoms, 150 k-points, 7 steps) on 16 vCPUs (AMD EPYC), summing to 2.2 min.", "r²SCAN single point (24 atoms, 160 k-points, spin-polarised, light settings): 3.6 min on 16 vCPUs (AMD EPYC).", "r²SCAN single point with band energies (12 atoms, 576 k-points, bands at 256 k-points, spin-polarised): 42 s on 16 vCPUs (AMD EPYC).", "Together these used 6.3 vCPU-hours."]}}